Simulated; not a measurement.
{"formula": "CaNi2Sn", "space_group": "P6_3/mmc", "property": "orbital make-up of the electronic states", "method": {"name": "r²SCAN, with Löwdin's projections of the states", "program": "our DFT code", "known_error": "In our tests on 61 crystals, our DFT code and VASP agreed within 0.05 eV on a centre and 1 point on a share nine times in ten, but another choice of orbitals often changes a share by 10 to 60% of itself, and typically moves a centre by 0.1 eV, or by 0.3 for an early metal's d and 0.7 for a metal's p."}, "notes": ["Our DFT code projects the states on free atoms' orbitals, made orthogonal by Löwdin's method, and our own script averages over energy, so counts and shares are approximate.", "A shell's centre is the mean energy of the middle 80% of its filled states, over all its element's atoms, and its marks are the means around their 10% and 90% points. Its count includes its share of the bonds, so a formally empty shell has one too.", "Energies are from the Fermi level, and states are counted down to −12 eV, or −17 for Sn 5s and Sn 5p. A shell may have gaps between its marks, so its centre is a mean and needn't be a level. Weight in a distant band can pull a mark far out, and the centre too.", "Densities of states are of both spins, and are converged to about 5%, except beside narrow peaks and in dips. Those at the Fermi level are averaged over about 0.1 eV, so beside a steep edge they take in its tail.", "The rest of the states lies in shells that aren't named, such as most elements' outer s, or in no orbital, as between the atoms. Most metals' empty p shells aren't projected on, so their neighbours' counts and shares take in part of that weight.", "The empty d shell of Ca is projected on for the shares, and not for the counts.", "The d shell of Ca is wide enough to take in part of the neighbours' states, so its weight at the Fermi level can be too high.", "These states are calculated without spin–orbit coupling, which would split Sn 5p."], "values": {"filled_shells": {"Ni 3d": {"electrons_per_atom": 9.0, "centre_eV": -1.65, "lower_mark_eV": -2.9, "upper_mark_eV": -0.8}, "Sn 5s": {"electrons_per_atom": 1.5, "centre_eV": -8.22, "lower_mark_eV": -9.4, "upper_mark_eV": -4.4}, "Sn 5p": {"electrons_per_atom": 3.5, "centre_eV": -3.18, "lower_mark_eV": -5.1, "upper_mark_eV": -0.7}}, "states_at_the_fermi_level_per_eV_per_atom": 0.53, "mean_states_per_eV_per_atom_in_ranges_from_the_fermi_level": {"−1.5 to 0 eV": 1.43, "−0.3 to 0 eV": 0.59, "0 to 0.3 eV": 0.55, "0 to 1.5 eV": 0.5}, "shares_at_the_fermi_level_percent": {"Ni 3d": 53, "Sn 5p": 20, "Ca 3d": 10, "Sn 5s": 1, "the rest": 15}, "states_at_the_fermi_level_per_eV_per_atom_of_its_element": {"Ca 3d": 0.21, "Ni 3d": 0.57, "Sn 5s": 0.023, "Sn 5p": 0.43}}, "structure": {"cell": {"a": 4.312, "c": 9.791}, "sites": [["Ca", "2c", "1/3", "2/3", 0.25], ["Ni", "4f", "1/3", "2/3", 0.5365], ["Sn", "2a", 0, 0, 0]], "relaxed_in": "r²SCAN", "starting_structure": "a calculated one from the Alexandria database"}, "ground_state": {"method": "r²SCAN", "program": "our DFT code", "energy_above_hull_meV_per_atom": 46, "magnetic_order": "none"}, "notes_on_the_results": {"notes": ["Within 1.5 eV of the Fermi level the density of states, per eV and atom and averaged over about 0.1 eV, is highest (4.05) at −0.95 eV. It stays above half of that from −1.18 to −0.83 eV. Within 1.5 eV of the Fermi level it is lowest (0.40) at +0.60 eV."]}, "run_times": {"this_property": ["Our DFT code, r²SCAN single point with density of states, 2 runs (8 atoms, 400 k-points, 2,268-point k-mesh for the density of states): 26 to 27 s each on 4 vCPUs (AMD EPYC).", "Of these, the runs added for the analysis of the shells (methods run: r²SCAN) used 1.7 vCPU-minutes.", "Of these, the runs added for the analysis of the Fermi level (methods run: r²SCAN) used 1.8 vCPU-minutes.", "A calculation may also rest on runs that weren't added for it."]}}